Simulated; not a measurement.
{"formula": "Cd3Sc2Ge3O12", "space_group": "Ia-3d", "property": "relaxed structure and formation energy", "method": {"name": "r²SCAN", "program": "dft", "known_error": "On oxides and halides in our tests, it missed measured formation enthalpies by 0.07 eV per atom and volumes by 1% on average. Its competing phases and elements may have used any of our builds. Put on one zero, their energies agreed within 0.13 meV per atom in nine of ten, but about one magnetic run in fifty ended in another state."}, "notes": ["A learned potential took the relaxation's first steps, and DFT finished it. No distortion of lower symmetry was looked for, except any that an order of spins or orbitals brings, so the crystal may be unstable against one.", "The hull is built from a list of measured and predicted phases of these elements, in the same method. Most of those were relaxed by a learned potential and then loosely by DFT, which in a few left the potential's cell as it was.", "In our tests the cohesive energies of 22 transition metals missed by 0.4 eV per atom on average, and a compound carries its elements' errors in proportion.", "Our list of phases has no other structure of this formula, so none was compared.", "The gap in r²SCAN is typically 20 to 30% too narrow, by our tests."], "structure": {"cell": {"a": 12.473}, "sites": [["Cd", "24c", 0.125, 0, 0.25], ["Sc", "16a", 0, 0, 0], ["Ge", "24d", 0.375, 0, 0.25], ["O", "96h", 0.034, 0.0526, 0.6557]], "relaxed_in": "r²SCAN", "before_relaxation": {"source": "a measured one from the Crystallography Open Database", "space_group": "Ia-3d", "cell": {"a": 12.458}, "sites": [["Cd", "24c", 0.125, 0, 0.25], ["Sc", "16a", 0, 0, 0], ["Ge", "24d", 0.375, 0, 0.25], ["O", "96h", 0.0344, 0.053, 0.6556]]}}, "values": {"formation_energy_eV_per_atom": -2.231, "energy_above_hull_meV_per_atom": 0, "cohesive_energy_eV_per_atom": 5.08, "band_gap_eV": 3.13, "gap_is_direct": false, "least_direct_gap_eV": 3.17, "density_g_per_cm3": 5.73, "volume_Å3_per_atom": 12.13, "magnetic_order": "none", "dimensions_of_bonding": 3, "is_polar": false, "nearest_neighbours_Å": {"Ge–O": 1.76, "Sc–O": 2.09, "Cd–O": 2.4}, "neighbours": {"Cd": "8 O (4 at 2.40 and 4 at 2.53 Å)", "Sc": "6 O at 2.09 Å [ScO₆ octahedron]", "Ge": "4 O at 1.76 Å [GeO₄ tetrahedron, angles 100 to 115°]", "O": "1 Ge at 1.76 Å, 1 Sc at 2.09 Å (Ge–O–Sc 129°) and 2 Cd at 2.40 and 2.53 Å"}, "shortest_distances_of_other_pairs_Å": {"Cd–Ge": 3.12, "Cd–Sc": 3.49, "Sc–Ge": 3.49, "Cd–Cd": 3.82, "Ge–Ge": 3.82}, "lowest_mixture_of_other_formulas": [{"formula": "Cd2GeO4", "space_group": "Pnma", "share_of_atoms": 0.525, "formation_energy_eV_per_atom": -1.568, "structure_is_from": "the Materials Project"}, {"formula": "Sc2Ge2O7", "space_group": "Fd-3m", "share_of_atoms": 0.275, "formation_energy_eV_per_atom": -2.771, "structure_is_from": "the Materials Project"}, {"formula": "Sc2GeO5", "space_group": "C2/c", "share_of_atoms": 0.2, "formation_energy_eV_per_atom": -3.118, "structure_is_from": "the Materials Project"}], "energy_above_that_mixture_meV_per_atom": -22}, "measured": ["Measured at an unlisted temperature: a = 12.458 Å (Zhurnal Strukturnoi Khimii 18, 399, 1977; COD 1530426). The relaxed volume is 0.4% larger. In the measured cell, the relaxed fractional coordinates put every atom within 0.01 Å of its measured place.", "Measured: volume 12.08 Å³/atom (diffraction)."], "notes_on_the_results": {"notes": ["Through its 8 O, Cd shares edges with 4 Cd, 4 Sc and 2 Ge, and corners with 4 Ge. Through its 6 O, Sc shares edges with 6 Cd, and corners with 6 Ge. Through its 4 O, Ge shares edges with 2 Cd, and corners with 4 Cd and 4 Sc.", "The formation energy is relative to hcp Cd, hcp Sc (ferromagnetic in r²SCAN, unlike the real metal; the moments lower that metal by about 40 meV per Sc atom), diamond Ge and O₂ molecules.", "The relaxed crystal is itself among the listed phases, one from the Materials Project, and the Materials Project or the COD lists a sample in its space group.", "No moments survive from a start with parallel spins.", "The band gap is indirect, from a point near k = (0.59, 0.35, 0.35) to Γ. The least direct gap lies at Γ. Here k is in the reciprocal axes of the conventional cell."]}, "run_times": {"relaxation_and_ground_state": ["The learned potential PET-MAD, first guess at the structure, which DFT may not use (80 atoms): 15 s on 4 vCPUs (Intel Xeon).", "r²SCAN single point, 2 runs (80 atoms): 28 s (3×3×3 k-mesh, spin-polarised) and 31 s (4×4×4 k-mesh) on 16 vCPUs (Intel Xeon).", "r²SCAN relaxation (80 atoms, 3×3×3 k-mesh, 3 steps): 17 s on 16 vCPUs (Intel Xeon).", "r²SCAN single point with band energies, 3 runs (80 atoms, 3×3×3 k-mesh): from 37 s (bands at 8 k-points) to 51 s (bands at 12 k-points) on 16 vCPUs (Intel Xeon), summing to 2.1 min.", "Together these used 55 vCPU-minutes."]}}